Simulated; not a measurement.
{"formula": "Sr2Si5N8", "space_group": "Pmn2_1", "property": "relaxed structure and ground state", "method": {"name": "SCAN", "program": "VASP 6.6.1", "in_general": "The crystal is relaxed with density functional theory in VASP, a plane-wave PAW code, using SCAN, a meta-GGA functional, with spin. DFT starts from a learned potential's guess (PET-MAD or PET-OMat) where that lies near the starting structure, and from the starting structure too where the guess goes far. A few collinear magnetic orders are tried wherever a moment survives, and the relaxation keeps the starting symmetry unless such an order lowers it. All this is at 0 K, for perfectly ordered crystals, without zero-point energy, spin–orbit coupling, a Hubbard U or long-range dispersion forces. VASP gives the energies, forces and stresses, and our own optimiser moves the atoms and the cell, with the stress corrected for the finite cutoff."}, "values": {"volume_Å3_per_atom": 12.06, "density_g_per_cm3": 3.93, "formation_energy_eV_per_atom": -1.397, "band_gap_eV": 3.61, "least_direct_gap_eV": 3.64, "magnetic_order": "none"}, "structure": {"cell": {"a": 5.695, "b": 6.821, "c": 9.311}, "sites": [["Sr", "2a", 0, 0.1178, 0], ["Sr", "2a", 0, 0.1292, 0.3687], ["Si", "2a", 0, 0.5801, 0.9071], ["Si", "2a", 0, 0.5982, 0.4663], ["Si", "2a", 0, 0.9451, 0.6908], ["Si", "4b", 0.2482, 0.6676, 0.1852], ["N", "2a", 0, 0.4135, 0.5948], ["N", "2a", 0, 0.5746, 0.0966], ["N", "2a", 0, 0.8092, 0.8463], ["N", "2a", 0, 0.8253, 0.53], ["N", "4b", 0.2474, 0.0869, 0.6963], ["N", "4b", 0.2495, 0.5561, 0.3572]], "relaxed_in": "SCAN", "starting_structure": "a calculated one from the Materials Project", "before_relaxation": {"space_group": "Pmn2_1", "cell": {"a": 5.708, "b": 6.839, "c": 9.331}, "sites": [["Sr", "2a", 0, 0.1175, 0], ["Sr", "2a", 0, 0.1288, 0.3683], ["Si", "2a", 0, 0.5801, 0.907], ["Si", "2a", 0, 0.5981, 0.4662], ["Si", "2a", 0, 0.9453, 0.6907], ["Si", "4b", 0.2483, 0.6672, 0.1852], ["N", "2a", 0, 0.4141, 0.5949], ["N", "2a", 0, 0.5747, 0.0964], ["N", "2a", 0, 0.8091, 0.8459], ["N", "2a", 0, 0.8251, 0.5301], ["N", "4b", 0.247, 0.0873, 0.6963], ["N", "4b", 0.2494, 0.5559, 0.3571]]}}, "notes_on_the_results": {"notes": ["Relaxed Sr₂Si₅N₈: space group Pmn2_1, 30 atoms in the primitive cell, 12.06 Å³ per atom, 3.93 g/cm³", "Neighbours: Sr1 has 10 N at 2.55 to 3.24 Å and 1 Si at 3.11 Å [1 more N at 3.81 Å]. Sr2 has 8 N (6 at 2.56 to 2.89 and 2 at 3.24 Å) and 4 Si (1 at 3.25 and 3 at 3.33 Å) [2 more N at 3.37 Å]. Si1, Si2 and Si4 have 4 N at 1.66 to 1.77 Å [SiN₄ tetrahedron, angles 105 to 116°]. Si3 has 4 N (3 at 1.71 and 1 at 1.72 Å) [SiN₄ tetrahedron, angles 106 to 119°]. N1 has 3 Si (1 at 1.74 and 2 at 1.75 Å) and 1 Sr at 2.86 Å. N2 has 3 Si at 1.76 Å and 1 Sr at 3.24 Å. N3 and N4 have 2 Si at 1.66 to 1.72 Å (140 to 143° apart) and 3 Sr (1 at 2.55 to 2.56 and 2 at 2.89 Å). N5 has 2 Si at 1.68 and 1.71 Å (125° apart) and 3 Sr (1 at 2.61, 1 at 2.71 and 1 at 3.17 Å). N6 has 3 Si (1 at 1.76 and 2 at 1.77 Å) and 2 Sr at 2.96 and 3.24 Å. The shortest Si–Si distance is 2.83 Å and Sr–Sr 3.43 Å.", "Formation energy: −1.397 eV per atom, from fcc Sr (space group Fm-3m, ferromagnetic in SCAN, unlike the real metal), Si (space group Fd-3m) and N₂ molecules.", "Magnetism: no moments survive from a start with parallel spins.", "Band gap (SCAN): 3.61 eV, indirect, from a point near k = (0, 0.2, 0) to Γ. At their nearest, the two edges' k-points lie 0.18 Å⁻¹ apart. The least direct gap is 3.64 eV, at Γ. Here k is in the reciprocal axes of the conventional cell."]}, "run_times": {"this_calculation": ["VASP, SCAN single point (30 atoms, 18 k-points, spin-polarised, light settings): 16 min on 4 vCPUs (AMD EPYC).", "VASP, SCAN single point (30 atoms, 72 k-points): 8.8 min on 16 vCPUs (Intel Xeon).", "The learned potential PET-OMat, finite-difference Hessian to precondition DFT's relaxation (30 atoms): 16 s on 4 vCPUs (AMD EPYC).", "VASP, SCAN relaxation (30 atoms, 18 k-points, 3 steps): 12 min on 16 vCPUs (AMD EPYC).", "VASP, SCAN single point with band energies (30 atoms, 36 k-points, bands at 67 k-points): 17 min on 16 vCPUs (Intel Xeon).", "Together these used 11 vCPU-hours."]}}